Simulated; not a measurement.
{"formula": "RuOF2", "space_group": "Immm", "property": "band gap and magnetic moments under pressure", "method": {"name": "r²SCAN+rVV10, from cells of slightly less and more volume with the shape and atoms relaxed, at 0 K", "program": "dft", "known_error": "In our tests of r²SCAN on nine mostly stiff crystals without moments, the gap's dE/d ln V was on average 1.0 eV from the measured one and its dE/dP 7 meV per GPa, though a soft crystal's error per GPa can be many times that, and those tests say nothing of a magnet's slopes."}, "notes": ["Its molecules, chains or layers are only weakly bound to one another, so the modulus, and any slope per GPa, is rough.", "The remaining notes are on the crystal's structure and ground state.", "Without a U, the gap in r²SCAN+rVV10 of a compound with moments on an open d shell can be several times too narrow.", "r²SCAN+rVV10 can choose the wrong magnetic order, or give one to a crystal that really has none."], "caution": "Some of these results are doubtful; see the notes after them.", "structure": {"cell": {"a": 3.139, "b": 3.636, "c": 8.354}, "sites": [["Ru", "2a", 0, 0, 0], ["O", "2d", 0.5, 0, 0.5], ["F", "4j", 0.5, 0, 0.1519]], "relaxed_in": "r²SCAN+rVV10", "starting_structure": "a calculated one from the Open Quantum Materials Database"}, "values": {"gap_slope_with_pressure_meV_per_GPa": -20.9, "gap_slope_with_log_volume_eV": 1.02, "least_direct_gap_slope_with_log_volume_eV": 0.91, "log_moment_slope_with_log_volume": 0.45, "hydrostatic_bulk_modulus_GPa": 49.0}, "ground_state": {"method": "r²SCAN+rVV10", "program": "dft", "energy_above_hull_meV_per_atom": 32, "band_gap_eV": 0.76, "magnetic_order": "antiferromagnetic"}, "notes_on_the_results": {"notes": ["With 2% less and more volume (steps of 0.02 in ln V), and the shape and atoms relaxed, in the same magnetic order, the pressure changes by +1.10 and −0.85 GPa, which is a bulk modulus of 49.0 GPa. Each 1% of volume changes a by 0.10%, b by 0.06% and c by 0.84%.", "The r²SCAN+rVV10 gap changes by −21 meV when squeezed and by +19 meV when stretched, so dE/d ln V is 1.02 eV and dE/dP is −20.9 meV per GPa.", "The least direct gap changes by −19 meV when squeezed and by +18 meV when stretched, so its dE/d ln V is 0.91 eV and its dE/dP is −18.6 meV per GPa.", "The integral of the spin density's size, which is 0.23 μB per atom, changes by −0.92% when squeezed and by +0.88% when stretched, so d ln m/d ln V is 0.45.", "A slope of under 1 eV in the volume is within the method's error, so even its sign is unsure.", "The remaining notes are on the crystal's structure and ground state.", "The ground state leaves out spin–orbit coupling, which is strong on Ru, and can change or remove the moments, and with them the order and any gap."]}, "run_times": {"this_property": ["r²SCAN+rVV10 relaxation in a fixed cell, 7 runs (8 atoms, 448 k-points, spin-polarised): from 9 s (1 step) to 19 s (3 steps) on 16 vCPUs (AMD EPYC), summing to 95 s.", "r²SCAN+rVV10 single point with band energies, 3 runs (8 atoms, 448 k-points, spin-polarised): from 11 s to 11 s (both of those: bands at 80 k-points) on 16 vCPUs (AMD EPYC), summing to 33 s.", "Together these used 34 vCPU-minutes."]}}